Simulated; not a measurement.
{"formula": "BeCN2", "space_group": "I-42d", "property": "thermal expansion", "method": {"name": "the quasi-harmonic approximation to first order (Grüneisen's relation), by finite displacements in r²SCAN", "program": "The DFT code for the forces and stresses, with our own scripts for the phonons and their sums", "known_error": "In our test of r²SCAN on 31 insulators without moments, mostly simple and all bonded in three dimensions, the mean coefficient near 300 K was typically 9% from the measured one, and nine in ten were within 20%, while the seven whose axes were compared, all uniaxial, were typically 1 × 10⁻⁶/K off along an axis and 4 at worst, which a crystal that expands more may exceed."}, "notes": ["The phonons are frozen waves at 2 special wavevectors, in supercells of up to 32 atoms, with the crystal pulled and pushed by up to 0.8%.", "The modes and the stiffness are kept as at 0 K, so above 300 K a real crystal's coefficient usually rises further than these do.", "The full quasi-harmonic approximation, which lets the crystal soften as it swells and here, as a simplification, takes each frequency as a straight line in the strain, tends to overshoot in insulators.", "The listed modes are at the volume of 0 K, and their Grüneisen parameters are for pressure from all sides. A single mode's is less sure than a group's, above all at a low frequency.", "Left out are defects, melting and other changes of phase, and any anharmonicity beyond the modes' shift with strain.", "A mean coefficient is over the directions, and at one temperature unless a range is named. The bulk moduli are Reuss's bound. Those at 0 and 300 K are the static lattice's at those temperatures' volumes, so they have only the softening that comes from swelling. The modes are grouped by frequency, and their Grüneisen parameters are weighted by heat capacity. Those, the thermal pressures and any compliances are at the volume of 0 K with zero-point motion, and the mean coefficient is the thermal pressure over three times the modulus there.", "Wavevectors q are in the reciprocal axes of the conventional cell.", "The remaining notes are on the crystal's structure and ground state.", "The gap in r²SCAN is typically 20 to 30% too narrow, by our tests."], "caution": "Some of these results are doubtful; see the notes after them.", "structure": {"cell": {"a": 7.723, "c": 5.052}, "sites": [["Be", "8d", 0.0525, 0.25, 0.125], ["C", "8d", 0.5625, 0.25, 0.125], ["N", "16e", 0.0708, 0.6977, 0.3977]], "relaxed_in": "r²SCAN", "starting_structure": "a guess, made by putting other elements into another crystal's structure, and relaxing or resizing it with learned potentials"}, "values": {"mean_linear_expansion_at_300_K_1e-6_per_K": 5.9, "expansion_by_axis_at_300_K_1e-6_per_K": {"a": 10.4, "b": 10.4, "c": -3.2}, "thermal_pressure_by_axis_at_300_K_MPa_per_K": {"a": 1.5, "b": 1.5, "c": 0.79}, "compliances_at_0_K_per_TPa": {"S11 + S12": 8.05, "S13": -1.97, "S33": 3.35}, "mean_linear_expansion_by_temperature_1e-6_per_K": {"100 K": null, "200 K": 3.9, "300 K": 5.9, "400 K": 7.1, "500 K": 7.8, "700 K": 8.6, "1000 K": 9.2, "1300 K": 9.5}, "mean_linear_expansion_from_300_to_1000_K_1e-6_per_K": 8.2, "fully_quasi_harmonic_expansion_at_300_K_1e-6_per_K": 6.0, "mean_gruneisen_parameter_at_300_K": 0.64, "mean_frequency_by_third_of_the_modes_cm-1": {"lowest": 262, "middle": 556, "highest": 1254}, "gruneisen_parameter_by_third_of_the_modes": {"lowest": 0.5, "middle": 0.9, "highest": 0.4}, "part_of_mean_expansion_by_third_of_the_modes_1e-6_per_K": {"lowest": 2.4, "middle": 3.0, "highest": 0.5}, "thermal_pressure_at_300_K_MPa_per_K": 1.5, "zero_point_swelling_percent_of_volume": 1.26, "volume_at_300_K_Å3_per_atom": 9.56, "density_at_300_K_g_per_cm3": 2.13, "static_bulk_modulus_GPa": 89, "bulk_modulus_at_0_K_GPa": 86, "bulk_modulus_at_300_K_GPa": 86, "heat_capacity_at_constant_pressure_at_300_K_J_per_K_mol_atoms": 13.8, "specific_heat_at_300_K_J_per_g_K": 1.12, "calculated_wavevectors": [{"at": "q = (1/2, 1/2, 0)", "percent_of_zone": 50.0, "modes_as_cm-1_and_gruneisen_parameter": [[120, 0.3], [120, 0.3], [136, 0.3], [136, 0.3], [211, 1.26], [211, 1.26], [226, 0.85], [226, 0.85], [280, 0.29], [280, 0.29], [310, 0.14], [310, 0.14], [345, 0.48], [345, 0.48], [368, 0.41], [368, 0.41], [429, 0.71], [429, 0.71], [456, 0.78], [456, 0.78], [506, 1.53], [506, 1.53], [533, 1.33], [533, 1.33], [600, 0.5], [600, 0.5], [619, 0.7], [619, 0.7], [647, 0.54], [647, 0.54], [662, 0.97], [662, 0.97], [721, 0.22], [721, 0.22], [731, 0.73], [731, 0.73], [740, 0.41], [740, 0.41], [798, 0.55], [798, 0.55], [1365, 0.31], [1365, 0.31], [1373, 0.32], [1373, 0.32], [2121, 0.28], [2121, 0.28], [2167, 0.27], [2167, 0.27]]}, {"at": "q = (1/2, 0, 1/2)", "percent_of_zone": 50.0, "modes_as_cm-1_and_gruneisen_parameter": [[145, -0.2], [146, 0.2], [200, 0.83], [219, 0.25], [222, 0.16], [233, 0.42], [248, 0.13], [253, 0.76], [297, 0.46], [306, 0.72], [328, 0.74], [333, 0.41], [357, 1.14], [363, 0.51], [367, 0.66], [383, 0.68], [407, 0.88], [425, 1.01], [462, 1.03], [477, 1.2], [510, 1.45], [518, 1.34], [530, 1.34], [553, 1.16], [566, 1.04], [580, 0.97], [590, 1.03], [602, 0.92], [643, 0.54], [668, 0.43], [670, 0.62], [701, 0.35], [705, 0.49], [711, 0.28], [729, 0.18], [730, 0.14], [741, 0.5], [753, 0.42], [766, 0.53], [770, 0.61], [1368, 0.33], [1368, 0.33], [1369, 0.32], [1371, 0.34], [2117, 0.25], [2158, 0.25], [2179, 0.27], [2254, 0.27]]}]}, "ground_state": {"method": "r²SCAN", "program": "dft", "energy_above_hull_meV_per_atom": 61, "magnetic_order": "none"}, "notes_on_the_results": {"notes": ["As a check, another set that samples the zone more coarsely (2 special wavevectors, in supercells of up to 32 atoms) gives a mean coefficient of 6.1 × 10⁻⁶/K and a mean Grüneisen parameter of 0.66, both at 300 K. Along an axis the two sets' coefficients differ by up to 0.5 × 10⁻⁶/K. Both sets were chosen by the learned potentials PET-OMAD and PET-MAD, which give 3.9 and 7.2 × 10⁻⁶/K for the mean coefficient at 300 K, on structures that the potentials relaxed and DFT didn't.", "At 100 K these wavevectors give a mean coefficient of 1.1 × 10⁻⁶/K, which may be far off and isn't counted as a result, since they stand poorly for the lowest modes.", "In the coarser set of wavevectors, the Grüneisen parameters of the groups of modes differ by up to 0.08, and their mean frequencies by up to 3%.", "Modes with a negative Grüneisen parameter cancel under 1% of what the rest adds to the mean coefficient. In the coarser set that share is 0%.", "In DFT the crystal has no imaginary mode at the wavevectors that were calculated for these numbers, near the volume that zero-point motion gives it. It is stable throughout the zone in the learned potentials PET-OMAD, PET-MAD and PET-OMat, on structures that the potentials relaxed and DFT didn't.", "A separate calculation of its harmonic spectrum, by frozen waves, found no imaginary mode at its own wavevectors.", "The remaining notes are on the crystal's structure and ground state.", "The crystal lies 61 meV per atom above another structure of this formula, one from our own calculations in space group Cmc2_1."]}, "run_times": {"this_property": ["The learned potential PET-OMAD, relaxation, and quasi-harmonic phonons in supercells (16-atom unit cell): 2.0 min on 4 vCPUs (AMD EPYC).", "The learned potential PET-MAD, relaxation, and quasi-harmonic phonons in supercells (16-atom unit cell): 3.3 min on 4 vCPUs (AMD EPYC).", "The learned potential PET-OMat, relaxation, and quasi-harmonic phonons in supercells (16-atom unit cell): 2.1 min on 4 vCPUs (AMD EPYC).", "r²SCAN single point, 20 runs (16 atoms, 160 k-points): 6 to 10 s each on 4 vCPUs (AMD EPYC), summing to 2.9 min.", "r²SCAN single point, 172 runs (32 atoms): from 4 s (40 k-points) to 12 s (40 k-points, 528 eV cutoff) on 16 vCPUs (AMD EPYC), summing to 22 min.", "Together these used 6.6 vCPU-hours."]}}